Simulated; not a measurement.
{"formula": "K2Ag2TeSe4", "space_group": "C2/m", "property": "relaxed structure and formation energy", "method": {"name": "r²SCAN+rVV10", "program": "dft"}, "notes": ["A learned potential took the relaxation's first steps, and DFT finished it. No distortion of lower symmetry was looked for, except any that an order of spins or orbitals brings, so the crystal may be unstable against one.", "The values with spin–orbit coupling rest on a further run, with no atom moved. All the others leave it out.", "The hull is built from a list of measured and predicted phases of these elements, in the same method. Most of those were relaxed by a learned potential and then loosely by DFT, which in a few left the potential's cell as it was.", "In our tests the cohesive energies of 22 transition metals missed by 0.4 eV per atom on average, and a compound carries its elements' errors in proportion.", "A label such as Se1 counts that element's sites, in the structure's order.", "The formation energy is relative to bcc K, fcc Ag, trigonal Te and trigonal Se.", "Our list of phases has no other structure of this formula, so none was compared.", "r²SCAN+rVV10 puts Cu's and Ag's filled d levels too high, so such a compound's gap is typically 0.6 to 1.1 eV too narrow, and can close."], "caution": "Some of these results are doubtful; see the notes after them.", "structure": {"cell": {"a": 15.723, "b": 4.18, "c": 7.746, "beta": 111.7}, "sites": [["K", "4i", 0.1392, 0, 0.573], ["Ag", "4i", 0.3121, 0, 0.02], ["Te", "2a", 0, 0, 0], ["Se", "4i", 0.1918, 0, 0.2041], ["Se", "4i", 0.4895, 0, 0.2443]], "relaxed_in": "r²SCAN+rVV10", "before_relaxation": {"source": "a calculated one from the Alexandria database", "space_group": "C2/m", "cell": {"a": 15.959, "b": 4.273, "c": 7.875, "beta": 111.51}, "sites": [["K", "4i", 0.1397, 0, 0.5716], ["Ag", "4i", 0.3125, 0, 0.018], ["Te", "2a", 0, 0, 0], ["Se", "4i", 0.1909, 0, 0.1991], ["Se", "4i", 0.4893, 0, 0.2393]]}}, "values": {"formation_energy_eV_per_atom": -0.561, "energy_above_hull_meV_per_atom": 43, "cohesive_energy_eV_per_atom": 2.95, "band_gap_eV": 0.0, "states_at_fermi_level_per_eV_per_atom": 0.1, "unenhanced_sommerfeld_coefficient_mJ_per_K2_per_mol_of_atoms": 0.23, "density_g_per_cm3": 5.18, "volume_Å3_per_atom": 26.28, "magnetic_order": "none", "formation_energy_with_spin_orbit_eV_per_atom": -0.556, "band_gap_with_spin_orbit_eV": 0.0, "states_at_fermi_level_with_spin_orbit_per_eV_per_atom": 0.12, "dimensions_of_bonding": 3, "is_polar": false, "nearest_neighbours_Å": {"Ag–Se": 2.69, "Te–Se": 2.84, "K–Se": 3.26}, "neighbours": {"K": "7 Se at 3.26 to 3.55 Å and 3 Ag (1 at 3.52 and 2 at 3.62 Å)", "Ag": "4 Se (1 at 2.69, 2 at 2.70 and 1 at 2.76 Å) and 2 Ag at 2.80 Å [AgSe₄ tetrahedron, angles 101 to 118°]", "Te": "6 Se (2 at 2.84 and 4 at 2.86 Å) [TeSe₆ octahedron, angles 86 to 94°]", "Se1": "3 Ag (2 at 2.70 and 1 at 2.76 Å), 1 Te at 2.84 Å and 3 K (1 at 3.26 and 2 at 3.32 Å)", "Se2": "1 Ag at 2.69 Å, 2 Te at 2.86 Å and 4 K (2 at 3.46 and 2 at 3.55 Å)"}, "lowest_mixture_of_other_formulas": [{"formula": "K2TeSe4", "space_group": "C2/m", "share_of_atoms": 0.518, "formation_energy_eV_per_atom": -0.738, "structure_is_by_analogy": true}, {"formula": "KAg3Se2", "space_group": "C2/m", "share_of_atoms": 0.444, "formation_energy_eV_per_atom": -0.496, "structure_is_from": "the Materials Project"}, {"formula": "Te", "share_of_atoms": 0.037}], "energy_above_that_mixture_meV_per_atom": 43}, "notes_on_the_results": {"notes": ["The states at the Fermi level are averaged over about 0.1 eV. Its bands overlap so little that this average may be what gives it most of them, so they and the Sommerfeld coefficient are only rough.", "Through its 4 Se, Ag shares edges with 2 Ag and 2 Te, and corners with 2 Ag (Ag–Se–Ag 101°) and 1 Te. Through its 6 Se, Te shares edges with 4 Ag and 2 Te, and corners with 2 Ag. That count leaves out K.", "No lower state came from starting with parallel spins.", "It has no gap, as the valence and conduction bands overlap, by at least 0.15 eV.", "With spin–orbit coupling it has no gap, as the valence and conduction bands overlap by at least 0.17 eV. Without it there is none, as they overlap by at least 0.15 eV. The two overlaps come from different k-points, so a change in them needn't all be the coupling's."], "on_the_method": {"known_error": "On compounds with a large volume per atom in our tests, it missed measured formation enthalpies by 0.06 eV per atom and volumes by 1.7% on average. Its competing phases and elements may have used any of our builds. Put on one zero, their energies agreed within 0.13 meV per atom in nine of ten, but about one magnetic run in fifty ended in another state."}}, "run_times": {"relaxation_and_ground_state": ["The learned potential PET-MAD, first guess at the structure, which DFT may not use (9 atoms): 8 s on 4 vCPUs (AMD EPYC).", "r²SCAN+rVV10 single point, 2 runs (9 atoms): 17 s (144 k-points, light settings) and 24 s (48 k-points, spin-polarised) on 4 vCPUs (Intel Xeon).", "r²SCAN+rVV10 single point, 3 runs (9 atoms): from 9 s (144 k-points, spin-polarised, light settings) to 15 s (432 k-points) on 16 vCPUs (Intel Xeon), summing to 35 s.", "r²SCAN+rVV10 relaxation (9 atoms, 160 k-points, 5 steps): 19 s on 16 vCPUs (Intel Xeon).", "r²SCAN+rVV10 single point with band energies, 3 runs (9 atoms, 200 k-points): from 10 s (bands at 21 k-points) to 17 s (bands at 282 k-points) on 16 vCPUs (Intel Xeon), summing to 41 s.", "r²SCAN+rVV10 single point with density of states (9 atoms, 80 k-points, 640-point k-mesh for the density of states): 13 s on 16 vCPUs (Intel Xeon).", "r²SCAN+rVV10+SOC single point with density of states (9 atoms, 80 k-points, 640-point k-mesh for the density of states): 73 s on 16 vCPUs (Intel Xeon).", "r²SCAN+rVV10+SOC single point with band energies (9 atoms, 80 k-points, bands at 12 k-points): 28 s on 16 vCPUs (Intel Xeon).", "Together these used 59 vCPU-minutes."]}}